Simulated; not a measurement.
{"formula": "SrSiO3", "space_group": "P2_1/c", "property": "point defect", "of": {"defect": "N on O's site", "site": ["O", "4e", 0.318, 0.0596, 0.5422]}, "method": {"name": "HSE06 supercell at one k-point, with the atoms held where r²SCAN left them after a search in PBEsol, and corrected for its size", "program": "VASP 6.6.1, with our DFT code for the band gap and the permittivities, and pydefect 0.10.1 for the correction"}, "notes": ["Only the nearest neighbours are listed, so longer bonds may be left out.", "The remaining notes are on the crystal's structure and ground state.", "The measured crystal that matches it was made under high pressure, and may be only metastable at normal pressure.", "A real form can lie above another if it is made at high pressure or temperature. DFT can also misrank two forms, as r²SCAN puts rutile above anatase, and hcp Co above bcc.", "The gap in r²SCAN is typically 20 to 30% too narrow, by our tests."], "caution": "Some of these results are doubtful; see the notes after them.", "values": {"host_band_gap_eV": 6.51, "stable_charges": null, "transition_levels": [{"charges": "+3/+2", "above_valence_band_eV": 0.95, "below_conduction_band_eV": 5.56}, {"charges": "+2/0", "above_valence_band_eV": null, "below_conduction_band_eV": null}, {"charges": "0/-1", "above_valence_band_eV": 2.15, "below_conduction_band_eV": 4.36}]}, "structure": {"cell": {"a": 7.476, "b": 6.079, "c": 13.487, "beta": 117}, "sites": [["Sr", "4e", 0.2151, 0.0994, 0.1256], ["Sr", "4e", 0.2565, 0.5907, 0.3404], ["Si", "4e", 0.1586, 0.0881, 0.4081], ["Si", "4e", 0.4505, 0.6498, 0.1183], ["O", "4e", 0.0122, 0.6163, 0.8529], ["O", "4e", 0.0564, 0.176, 0.8997], ["O", "4e", 0.3072, 0.0898, 0.3441], ["O", "4e", 0.318, 0.0596, 0.5422], ["O", "4e", 0.3979, 0.629, 0.5471], ["O", "4e", 0.4333, 0.6737, 0.2312]], "relaxed_in": "r²SCAN", "starting_structure": "a measured one from the Crystallography Open Database"}, "ground_state": {"method": "r²SCAN", "program": "our DFT code", "energy_above_hull_meV_per_atom": 26, "magnetic_order": "none"}, "notes_on_the_results": {"notes": ["Charges from +3 to −1 were calculated, in a supercell of 80 atoms whose images lie 9.6 Å apart. There, at one mean-value k-point, away from Γ, VASP relaxed 18 defect structures with PBEsol, and then, with r²SCAN, the best at each charge that the defect held. A relaxation stops, often at its first step in the second functional, once it is predicted to gain under 4 meV more in the first or 8 meV in the second, and that gain is counted. One that runs out of steps may have up to 50 meV left. The size correction (after Kumagai and Oba) uses a static permittivity of 7.5 to 10.2 by axis. Of three sites it is on the one that is lowest at a charge of −1, by 0.95 and 1.30 eV in PBEsol. Its other charges were started only there, and on another site its levels may differ. Of the six sites that O has, only three were calculated.", "VASP then ran HSE06 on five of the defect's structures and on the perfect cell, with the atoms held. Those are the states that were stable in r²SCAN or might become so, and the hybrid hasn't tested any other charge. The valence-band top is the perfect cell's highest level, moved by r²SCAN's step from its k-point to the true top, and the gap of 6.5 eV is HSE06's by our DFT code.", "The study in r²SCAN has these doubts. The closed shell at a charge of +1 came out unstable beside a stable open one, from whose structure it wasn't started. So a lower form or spin of it may have been missed, and its energy and levels aren't settled. The hybrid ran only on its structures, so a level beside a charge of +1 isn't settled here either.", "As the Fermi level rises through the gap, the defect's charge seems to go from +3 to +2, then 0, then −1. (+3/+2) lies 0.95 eV above the valence-band top and 5.56 eV below the conduction-band bottom. (+2/0) isn't settled, and came out 1.06 eV above the valence-band top and 5.45 eV below the conduction-band bottom. It takes more than one electron at once (negative U), and there the charge +1 lies 0.63 eV higher. (0/−1) lies 2.15 eV above the valence-band top and 4.36 eV below the conduction-band bottom.", "Counting from the valence-band top, the study from r²SCAN's energies, in the same gap, has (+3/+2) at 0.75 eV; (+2/0) at 0.91 eV; (0/−1) at 2.22 eV. Not all of that study's levels are settled.", "At a charge of −1, it has 2 Si at 1.66 Å and 1 Sr at 2.51 Å, where O had 2 Si at 1.66 Å and 1 Sr at 2.64 Å. At a charge of 0, with one unpaired electron and 77% of the atoms' spin on one N, it has 2 Si at 1.73 Å, where O had 2 Si at 1.66 Å. At a charge of +2, with one unpaired electron and 69% of the atoms' spin on one N, it has 1 O at 1.40 Å and 1 Si at 1.79 Å, where O had 2 Si at 1.66 Å (of which 1 Si is now 2.46 Å away), and lies 0.9 Å off the site, and 2 O atoms have moved 1.2 to 1.4 Å towards the defect's site. At a charge of +3, it has 2 O at 1.42 to 1.47 Å and 1 Si at 1.85 Å, where O had 2 Si at 1.66 Å (of which 1 Si is now 2.42 Å away), and lies 1.0 Å off the site, and 3 O atoms have moved 1.2 to 1.3 Å towards the defect's site.", "In the study in r²SCAN, the last hole at a charge of +3 is bound hardly more deeply, if at all, than one that traps itself in the perfect crystal, which gains 1.01 eV with its self-interaction avoided. So it may belong or pass to the host, and that charge may not be stable. HSE06 often makes so wide a gap too narrow, by a few tenths of an eV or, in the widest, by over 2 eV, so levels may lie further from one edge or both than is given, and one just inside the true gap may be missed.", "The remaining notes are on the crystal's structure and ground state.", "The crystal lies 26 meV per atom above another structure of this formula, a measured one (COD 2006166) in space group C2/c."], "on_the_method": {"known_error": "Only two deep acceptors' levels were checked, which were 0.06 and 0.13 eV deeper than measured."}}, "run_times": {"this_property": ["Our DFT code, r²SCAN single point (40 atoms, 18 k-points): 12 s on 4 vCPUs (AMD EPYC 9R45).", "Our DFT code, HSE06 single point with band energies (40 atoms, 12 k-points, bands at 1 k-point): 93 s on 16 vCPUs (Intel Xeon).", "Our DFT code, r²SCAN single point with band energies (40 atoms, 36 k-points, bands at 4 k-points): 27 s on 4 vCPUs (Intel Xeon 6975P-C).", "Our DFT code, r²SCAN DFPT Γ-point phonons, permittivity and Born charges with their ground state (40 atoms, 18 k-points, further k-points of its own for the field's response): 2.2 min on 16 vCPUs (AMD EPYC).", "pydefect, finite-size charge corrections, 23 runs: 1 to 4 s each on 4 vCPUs, summing to 60 s.", "Its runs, timed or not, include those on the perfect crystal, and the semilocal search for the defect's structures."]}}